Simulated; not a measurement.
{"formula": "Ti2MnRh9", "space_group": "P4/mmm", "property": "plasma frequency and Fermi velocity", "method": {"name": "r²SCAN", "program": "The DFT code and BoltzTraP2 26.3.1", "known_error": "In our tests on 28 metals, its plasma frequencies missed the measured ones by 13% in the median and were mostly too high, most of all in the magnets Fe and FeSn, at 1.7 and 2.6 times the measured."}, "notes": ["BoltzTraP2 interpolated the bands from 14280 irreducible k-points. The sums over the Fermi surface are at 300 K, without spin–orbit coupling. The plasma frequency is Drude's, unscreened. All electrons are taken to have one mean free path λ, which isn't calculated. Correlations that make electrons heavier are left out.", "These are the figures of the magnetic order that is given, and can change much with that order.", "The remaining notes are on the crystal's structure and ground state.", "r²SCAN can give a metal moments that are too large, or that the real one lacks, and can choose the wrong order."], "caution": "Some of these results are doubtful; see the notes after them.", "structure": {"cell": {"a": 3.814, "c": 11.443}, "sites": [["Ti", "2g", 0, 0, 0.3326], ["Mn", "1a", 0, 0, 0], ["Rh", "1c", 0.5, 0.5, 0], ["Rh", "2e", 0, 0.5, 0.5], ["Rh", "2h", 0.5, 0.5, 0.3334], ["Rh", "4i", 0, 0.5, 0.1661]], "relaxed_in": "r²SCAN", "starting_structure": "a calculated one from the Alexandria database"}, "values": {"plasma_frequency_eV": 3.87, "rms_fermi_velocity_1e5_m_per_s": 2.98, "resistivity_times_mean_free_path_1e-16_ohm_m2": 11.4, "lowest_plasma_frequency_eV": 3.84, "highest_plasma_frequency_eV": 3.89, "resistivity_times_mean_free_path_along_best_axis_1e-16_ohm_m2": 11.3, "resistivity_times_mean_free_path_along_worst_axis_1e-16_ohm_m2": 11.7}, "ground_state": {"method": "r²SCAN", "program": "dft", "energy_above_hull_meV_per_atom": 0, "magnetic_order": "antiferromagnetic", "kind_of_order_is_decided_in_this_method": false}, "notes_on_the_results": {"notes": ["The plasma frequency is 3.89 eV in the ab plane and 3.84 along c, with a root mean square of 3.87. On their own k-mesh, these sums have 0.90 states per eV and atom at the Fermi level.", "The resistivity times λ is 11.3 × 10⁻¹⁶ Ω m² in the ab plane and 11.7 along c, with a harmonic mean of 11.4.", "These figures aren't quite converged: between the two densest k-meshes that were used, the lowest, the middle and the highest plasma frequency differ by 0.10, 0.16 and 0.12 eV, and their root mean square by 3%.", "The remaining notes are on the crystal's structure and ground state.", "The magnetic order is undecided, since the lowest states are too close to rank with confidence."]}, "run_times": {"this_property": ["r²SCAN single point with band energies, 116 runs (24 atoms, 400 k-points, spin-polarised): from 66 s (bands at 150 k-points) to 4.5 min (bands at 223 k-points) on 16 vCPUs, summing to 4.2 h.", "BoltzTraP2, band interpolation and Boltzmann transport, 5 runs (24 atoms, 40 bands): from 5 s (50 irreducible k-points) to 27 s (1,890 irreducible k-points) on 4 vCPUs (Intel Xeon), summing to 52 s.", "BoltzTraP2, band interpolation and Boltzmann transport, 2 runs (24 atoms, 40 bands): 2.3 min (5,112 irreducible k-points) and 12 min (14,280 irreducible k-points) on 32 vCPUs (Intel Xeon).", "Together these used 76 vCPU-hours."]}}